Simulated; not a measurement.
{"step": "C2H5* + O* → C2H4* + OH*", "face": "Ni(111)", "about": "Part of a network of reactions for the thermal atomic layer deposition of Ni on itself. The slab was cut from the crystal at rev-vdW-DF2's lattice (a = 3.497 Å), and is 6.1 Å thick, with its lowest 50% of atoms held. It's a magnet in rev-vdW-DF2, with up to 0.7 μB on an atom, and the learned potentials that proposed its structures take no spin. In rev-vdW-DF2's tests of this slab with Cl, CO and an adatom, a finer k-mesh than the energies' moved an energy of adsorption by up to 0.01 eV (0.8%), a wider cell (where the site was the same) by 0.007 eV (0.4%), and more held layers by 0.01 eV (0.6%), where the percentages are of those energies' mean size. r²SCAN+rVV10 makes the clean slab a stronger magnet than rev-vdW-DF2 does (0.81 μB an atom against 0.65), and can stand apart on it: counted from CH₄ and H₂, it puts a C atom 0.48 eV higher, against at most 0.13 on the pure metals without spin.", "method": "Plane-wave PAW DFT in our DFT code. rev-vdW-DF2 made the structures and vibrations, from starts that learned potentials proposed, and r²SCAN+rVV10, optB88-vdW and RPBE are single points on those structures. optB88-vdW is close kin to rev-vdW-DF2, so their agreement shows little, and RPBE has no dispersion, so it binds large fragments too weakly. A star marks what is adsorbed. Each fragment is alone in its cell on a clean face, where a film that grows is crowded and rough. Energies are electronic, with no zero-point energy unless they say so. The slab is Ni64, with its lowest 32 atoms held, in a cell of 0.85 nm² by 22.5 Å, with a dipole correction. Its k-mesh is 2×2 shifted for structures and 3×3 shifted for energies, which are extrapolated from a Gaussian smearing of 0.2 eV. Each energy had a search for lower electronic states. rev-vdW-DF2's also tested for a magnet, and the other methods have spin only where it found one. Wavenumbers are with the slab held still, so by the reduced mass the stretch of a bond to one of its atoms is too low, by up to about half where that atom is much the lighter. Reactants and products are each at their lowest found, and apart, from runs that aren't among those timed here. Atoms count as bonded within 1.22 times the sum of their covalent radii plus 0.1 Å, and hollows of different stacking aren't told apart.", "search": "The learned potential PET-MAD began 18 scans and 40 guesses with the bonds half made, and refined the lowest, which it also tried at 24 other places. Another learned potential climbed from 32 copies of the lowest tops. DFT tried 3 of the lowest paths, and a lower one may exist. Moves between sites and conformers are taken to be faster than the step. One calculator jumped between all these structures, which is the likely cause of any warning on its trajectory's energy.", "known_errors": ["Against 15 barriers of small molecules on Ru, Rh, Ir and NiAl, derived from measurements (three are those of functionals that match molecular beams, one of them RPBE), the mean absolute error was 0.41 eV (46% of the mean size) in rev-vdW-DF2, 0.50 (55%) in r²SCAN+rVV10, 0.35 (39%) in optB88-vdW and 0.16 (18%) in RPBE. On average rev-vdW-DF2 put the 7 from the gas 0.56 eV (77%) too low, the 5 splittings on the surface 0.29 eV (31%) too low and the 3 recombinations 0.28 eV (22%) too high. In rev-vdW-DF2, 29 differences between them of over 0.2 eV (0.87 on average) were 58% off, and 86% had the right sign. So rev-vdW-DF2 missed our pass mark (0.2 eV and 25%, with differences under 50% off and 85% right in sign). RPBE met it. Trends between faces are barely tested. No measured case had a halogen, a precursor or a large ligand, or was on Mo or a silicide.", "A random 162 steps were searched again on PET-MAD alone, about three times as hard and from another seed. In rev-vdW-DF2 its top was over 0.1 eV lower (about 14% of a typical barrier) in 24, and that much higher in 11. Only 10 of the lower ones were converged saddles that lead to the products, and those were at most 0.5 eV lower.", "As a test of the program alone, VASP made r²SCAN+rVV10 single points on the same structures for 1099 steps of smaller fragments without spin. Its barriers differed from our DFT code's by a mean 0.004 eV (0.6% of their mean size), and by at most 0.03."], "outcome": "The top is a saddle that was converged on DFT's forces, with a negative curvature along its mode. DFT relaxations from its two sides gave the structures before and after it. Those could stop at 0.05 eV/Å, so either may be a shelf and no true minimum.", "top_above_the_reactants_eV": {"rev-vdW-DF2": 0.94, "r²SCAN+rVV10": 0.93, "optB88-vdW": 1.03, "RPBE": 1.12, "range": "0.19 eV, 19% of their mean size (0.10 eV without RPBE)"}, "reaction_energy_eV": {"rev-vdW-DF2": -0.13, "r²SCAN+rVV10": -0.29, "optB88-vdW": -0.12, "RPBE": 0.01, "range": "0.30 eV, 218% of their mean size (0.17 eV without RPBE)", "signs": "too near zero to tell"}, "rates": {"about": "By transition-state theory, at kT/h over the highest in free energy of the top and the two sides, with no tunnelling, diffusion or count of equivalent paths. Where two fragments meet, a constant is per site, and is to be multiplied by both coverages. The adsorbate's atoms vibrate harmonically on a rigid slab, with imaginary modes and those under 50 cm⁻¹ raised to that, which understates the entropy of what is loosely bound.", "°C": [200, 300, 400], "forward": {"rev-vdW-DF2_zero_point_change_to_the_top_eV": -0.18, "rev-vdW-DF2_prefactor_over_the_top_at_300_°C_per_s": "3.1e+12", "log10_rate_constant_per_s": {"rev-vdW-DF2": [4.2, 5.7, 6.8], "r²SCAN+rVV10": [4.4, 5.8, 6.9], "optB88-vdW": [3.4, 5.0, 6.2], "RPBE": [2.3, 4.2, 5.5], "range": [2.1, 1.6, 1.4], "range_without_RPBE": [1.0, 0.8, 0.7]}}, "backward": {"rev-vdW-DF2_zero_point_change_to_the_top_eV": -0.16, "rev-vdW-DF2_prefactor_over_the_top_at_300_°C_per_s": "3.9e+12", "log10_rate_constant_per_s": {"rev-vdW-DF2": [2.8, 4.5, 5.7], "r²SCAN+rVV10": [1.2, 3.2, 4.6], "optB88-vdW": [2.1, 3.9, 5.2], "RPBE": [2.4, 4.2, 5.5], "range": [1.6, 1.3, 1.1], "range_without_RPBE": [1.6, 1.3, 1.1]}}}, "in_rev-vdW-DF2": {"apart": {"C2H5*": "C to 3 Ni", "O*": "O to 3 Ni", "C2H4*": "C to 1 Ni; C to 3 Ni", "OH*": "O to 3 Ni"}, "along_the_path": {"before": {"eV_against_the_top_on_the_structures_mesh": -0.99, "parting_C4–H7_Å": 1.1, "forming_H7–O8_Å": 2.87, "bonded": "C to 3 Ni; O to 3 Ni"}, "top": {"eV_against_the_top_on_the_structures_mesh": 0.0, "parting_C4–H7_Å": 1.5, "forming_H7–O8_Å": 1.31, "bonded": "C to 3 Ni; C to 1 Ni; O to 3 Ni"}, "after": {"eV_against_the_top_on_the_structures_mesh": -0.92, "parting_C4–H7_Å": 3.11, "forming_H7–O8_Å": 0.97, "bonded": "C to 3 Ni; C to 1 Ni; O to 3 Ni"}}, "at_the_top": {"bonds_to_the_slab_Å": {"C1–Ni(s)": [2.04, 2.19, 2.2], "C4–Ni(s)": [2.06], "O8–Ni(s)": [1.9, 1.9, 2.01]}, "own_bonds_Å": {"C1–H2": 1.12, "C1–H3": 1.12, "C1–C4": 1.48, "C4–H5": 1.1, "C4–H6": 1.1}, "bader_charge_e": -0.93, "bader_charges_e": {"C1": -0.27, "H2": 0.03, "H3": 0.03, "C4": -0.21, "H5": 0.05, "H6": 0.05, "H7": 0.35, "O8": -0.96}, "work_function_eV": {"clean": 5.33, "with_it": 4.71}, "d_band_centre_of_the_bonded_atoms_when_clean_eV": -1.46, "moment_of_the_cell_μB": {"clean": 41.45, "with_it": 40.7}, "largest_move_of_a_slab_atom_Å": 0.17, "wavenumbers_cm-1": "1559i 120 165 235 235 336 340 422 474 579 657 713 908 1014 1029 1075 1202 1237 1283 1399 2673 2722 2967 3047", "structure_Å": "C1 0.00 0.00 1.68; H2 0.91 0.59 1.96; H3 -0.91 0.60 1.95; C4 -0.01 -1.37 2.23; H5 -0.93 -1.64 2.77; H6 0.90 -1.65 2.77; H7 -0.01 -2.70 1.54; O8 0.00 -3.98 1.28; Ni(s) -0.01 -1.38 0.17; Ni(s) -1.25 0.78 0.05; Ni(s) 1.25 0.78 0.05; Ni(s) 0.00 -5.63 0.12; Ni(s) -1.32 -3.51 0.00; Ni(s) 1.31 -3.51 0.00"}}, "run_times": ["a search for a fragment's poses with the learned potential PET-MAD (71 atoms): 224 s on 16 vCPUs (Intel Xeon).", "a search for a step's saddles with the learned potential PET-MAD (72 atoms): 552 s on 16 vCPUs (AMD EPYC).", "rev-vdW-DF2 search for a saddle and its ends in our DFT code, with the learned potential PET-MAD choosing the steps (72 atoms): 4,522 s on 16 vCPUs (Intel Xeon).", "rev-vdW-DF2 relaxation of a slab in our DFT code (64 atoms): 78 s on 16 vCPUs (AMD EPYC).", "rev-vdW-DF2 single point on a slab in our DFT code, with a search for lower electronic states, 3 runs (64 to 72 atoms): 145 to 560 s each on 16 vCPUs (AMD EPYC, Intel Xeon).", "r²SCAN+rVV10 single point on a slab in our DFT code, with a search for lower electronic states, 2 runs (64 to 72 atoms): 550 to 634 s each on 16 vCPUs (Intel Xeon).", "optB88-vdW single point on a slab in our DFT code, with a search for lower electronic states, 2 runs (64 to 72 atoms): 148 to 158 s each on 16 vCPUs (AMD EPYC).", "RPBE single point on a slab in our DFT code, with a search for lower electronic states, 2 runs (64 to 72 atoms): 150 to 316 s each on 16 vCPUs (AMD EPYC, Intel Xeon).", "searches for saddles and their ends with a learned potential, and not DFT (72 atoms): 10 s on one shared H100.", "rev-vdW-DF2 force constants of an adsorbate by finite differences in our DFT code, 2 runs (72 atoms): 435 to 1,989 s each on 16 vCPUs (AMD EPYC, Intel Xeon)."]}